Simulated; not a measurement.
{"formula": "HoPtSb", "space_group": "F-43m", "property": "second-order optical susceptibility", "method": {"name": "r²SCAN perturbation theory to third order, for the electrons at low frequency with the ions held", "program": "Our DFT code, with our own scripts for the figures over directions", "known_error": "The error of these figures isn't known, since our tests against measurement counted no such run."}, "notes": ["The response has local fields but no excitons, and keeps r²SCAN's own gap, which is about 0.4 eV on its k-mesh, though a mesh can miss the band edges.", "A direction in square brackets is a lattice vector's.", "If spin–orbit coupling, which this response leaves out, makes the real gap narrower than r²SCAN's is without it, the electrons' response is probably larger, and if it closes or inverts the gap these values don't hold.", "The remaining notes are on the crystal's structure and ground state.", "Ho is calculated as trivalent, with its 4f electrons held in the core, so their moment and levels are left out. Its PAW file is pslibrary's, regenerated with an added f projector that was set by agreement with VASP.", "The ground state's band edges weren't searched for again with spin–orbit coupling, so its gap with that may be too wide. The ground state's two gaps alone don't show whether spin–orbit coupling has inverted the bands.", "With spin–orbit coupling a gap in r²SCAN is usually too narrow, unless the bands are inverted, so it needn't be nearer the real one than the gap without.", "The ground state's values with spin–orbit coupling are our DFT code's without it, plus the changes that VASP finds in r²SCAN, since our DFT code can't add it with our PAW files that hold 4f electrons in the core."], "caution": "Some of these results are doubtful; see the notes after them.", "values": {"powder_d_pm_per_V": null, "largest_d_with_pump_and_harmonic_polarised_alike_pm_per_V": null}, "structure": {"cell": {"a": 6.548}, "sites": [["Ho", "4a", 0, 0, 0], ["Pt", "4c", 0.25, 0.25, 0.25], ["Sb", "4b", 0.5, 0.5, 0.5]], "relaxed_in": "r²SCAN", "starting_structure": "a calculated one from the Materials Project"}, "ground_state": {"method": "r²SCAN", "program": "our DFT code", "energy_above_hull_meV_per_atom": 0, "magnetic_order_without_4f_moments": "none"}, "notes_on_the_results": {"notes": ["This run failed a check, so its figures are only in these notes, as calculated, and aren't given as values. In r²SCAN the least direct gap is only 0.39 eV, under our limit of 0.7 eV, below which a response of third order depends strongly on the gap, and may not be converged.", "d = χ⁽²⁾/2 in pm/V, with x, y and z along a, b and c: d₁₄ = −1482, and symmetry gives the rest.", "Kurtz and Perry's root mean square over orientations, as for a powder, is 1253 pm/V. With the pump and its harmonic polarised alike, d reaches 1712 pm/V, along [111].", "The electrons' refractive index at low frequency is 4.253. Miller's ratio, the powder's d over the cube of the mean susceptibility of 17.1, is 0.251 pm/V. The run bounds its own numerical error at 1.98 pm/V in an entry of d.", "The remaining notes are on the crystal's structure and ground state.", "Without spin–orbit coupling, a narrow gap in r²SCAN of a compound of Sb, Te, Hg or Tl can be too wide as well as too narrow."]}, "run_times": {"this_property": ["Our DFT code, r²SCAN DFPT Raman tensors and χ⁽²⁾ with their ground state (3 atoms, 5×5×5 k-mesh, 8×8×8 non-uniform k-mesh for the field's response in a reduced basis): 94 s on 16 vCPUs (AMD EPYC)."]}}